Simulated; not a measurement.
{"formula": "UOS", "space_group": "P2_13", "property": "effective masses", "method": {"name": "r²SCAN without spin–orbit coupling or phonons, as the bare bands' conductivity masses, averaged over each edge's carriers at 300 K", "program": "The DFT code and BoltzTraP2 26.3.1"}, "notes": ["The distance to the next band is the least at one k-point, among the states within 0.1 eV of the edge.", "The masses are averaged over magnetic domains.", "A density-of-states mass is that of one band with both spins which would hold as many carriers.", "The moments are held in their order, which a real crystal may have lost at 300 K. Another order, even of nearly the same energy, can halve or double a heavy mass.", "In reality an actinide's 5f bands are much changed by spin–orbit coupling and by correlation, which are left out, so the figures for any edge that is made of them are only a rough guide.", "The remaining notes are on the crystal's structure and ground state.", "A partly filled 5f shell has several states in r²SCAN, and a calculation can end in one that is up to 0.1 eV per atom above the lowest, with another gap and another ranking of the magnetic orders.", "The ground state's moments on uranium are the spins alone, without the orbital moments that spin–orbit coupling brings. The real moments on uranium, and their order, may be quite different, or they may vanish.", "r²SCAN puts the filled 5f levels of uranium too high and the empty ones too low, so the real gap may be much wider than r²SCAN's.", "The ground state's two gaps alone don't show whether spin–orbit coupling has inverted the bands.", "With spin–orbit coupling a gap in r²SCAN is usually too narrow, unless the bands are inverted, so it needn't be nearer the real one than the gap without.", "r²SCAN can choose the wrong magnetic order, or give one to a crystal that really has none."], "caution": "Some of these results are doubtful; see the notes after them.", "values": {"electron_mass_mₑ": 9.5, "electron_density_of_states_mass_mₑ": 6.5, "effective_density_of_conduction_states_at_300_K_per_cm3": 4.2e+20, "conduction_bottom_at": "Γ", "distance_to_the_next_conduction_band_of_its_spin_eV": 0.0, "distance_to_the_conduction_bottom_of_the_other_spin_eV": 0.81, "hole_mass_mₑ": 7.5, "hole_density_of_states_mass_mₑ": 6.9, "effective_density_of_valence_states_at_300_K_per_cm3": 4.5e+20, "valence_top_at": "Γ", "distance_to_the_next_valence_band_of_its_spin_eV": 0.02, "distance_to_the_valence_top_of_the_other_spin_eV": 1.65}, "structure": {"cell": {"a": 6.074}, "sites": [["U", "4a", 0.3143, 0.3143, 0.3143], ["O", "4a", 0.9051, 0.9051, 0.9051], ["S", "4a", 0.5822, 0.5822, 0.5822]], "relaxed_in": "r²SCAN", "starting_structure": "a calculated one from the Alexandria database"}, "ground_state": {"method": "r²SCAN", "program": "dft", "energy_above_hull_meV_per_atom": 7, "magnetic_order": "ferromagnetic"}, "notes_on_the_results": {"notes": ["The gap of these bands, 0.45 eV, is well under HSE06's, 2.35, so their edges may be other states than the real ones, or have other shapes.", "The remaining notes are on the crystal's structure and ground state.", "The crystal lies 7 meV per atom above another structure of this formula, a measured one (COD 1563682) in space group P4/nmm.", "A distortion to a lower symmetry strains the crystal by up to 0.2% and shifts atoms by up to 0.03 Å, which is averaged out in the structure that is given."], "on_the_method": {"known_error": "We have no test on magnets or on bands as narrow as its electrons' and holes', whose masses depend strongly on the functional, and whose real carriers often hop as small polarons."}}, "run_times": {"this_property": ["r²SCAN single point with band energies, 6 runs (12 atoms, 180 k-points, spin-polarised): from 31 s (bands at 80 k-points) to 2.4 min (bands at 320 k-points) on 16 vCPUs, summing to 7.7 min.", "BoltzTraP2, band interpolation and Boltzmann transport (12 atoms, 16 bands, 416 irreducible k-points): 9 s on 4 vCPUs (Intel Xeon).", "Together these used 2.1 vCPU-hours."]}}